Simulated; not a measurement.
{"material": "Si/Si₀.₆₂₅Ge₀.₃₇₅ on Si₀.₆₂₅Ge₀.₃₇₅(001)", "family": "junctions of silicon, germanium and tin", "design": {"substrate": "Si0.625Ge0.375", "face": "001", "first": "Si", "second": "Si0.625Ge0.375"}, "junction": "Si/Si₀.₆₂₅Ge₀.₃₇₅ on Si₀.₆₂₅Ge₀.₃₇₅(001)", "substrate": "Si0.625Ge0.375", "face": "001", "method": "VASP. Each layer is strained to the substrate's lattice and relaxed in r²SCAN+rVV10. Its band edges are HSE06's, plus the shift that spin–orbit coupling gives the valence edge in r²SCAN. A superlattice of the two, relaxed in r²SCAN, lines them up. An alloy's conduction edge is the centre of its lowest unfolded valley. Its valence edge comes from the centre of its cell's three top levels, split again by the standard three-band formula, with its parents' calculated splitting under this strain and the cell's own strength of spin–orbit coupling.", "check_against_measurements": {"summary": "Against 19 measured junctions on (001), the barrier for holes missed by 0.10 eV on average, which passed narrowly. Most were measured by only one laboratory each, 17 have pure silicon as one side, and only three differ in tin, by up to 10%. The four barriers for electrons all join silicon to alloys with at most 35% germanium, so those in germanium-rich or tin alloys are unchecked, as are junctions of germanium with its tin alloys, the (110) face and the gaps.", "properties": {"barrier for holes": {"bar": "met", "least_change_taken_as_resolved": "0.2 eV"}, "barrier for electrons": {"bar": "missed, with only four measured junctions against the six needed, though those were 0.05 eV off on average", "least_change_taken_as_resolved": "0.2 eV"}}}, "limits": "The atoms are at rest and the interfaces abrupt. Each layer is taken as coherent and uniform, whether or not it could be grown so. This method's gaps are mostly too small, by up to about 0.3 eV in cubic III–V compounds, 0.5 in cubic II–VI ones and 0.9 in ZnO, so it can close a narrow gap that is really open. Against the centre of the top levels in cells of 256 atoms, in r²SCAN without spin–orbit coupling, an alloy's valence edge was mostly within 0.04 eV, but up to 0.12 too low in alloys of very unlike anions, whose highest, partly localised level lay up to 0.18 above it. The small cell also mixes the valleys, so the conduction edge can lie 0.3 eV above the cell's lowest level, and is then uncertain by about 0.1.", "definition": "A barrier is the step in energy that a carrier meets in passing from the first layer into the second, as the mean of the superlattice's two interfaces. For electrons it is the second layer's conduction edge less the first's, and for holes the first layer's valence edge less the second's.", "barriers_eV": {"HSE06": {"electrons": 0.317, "holes": -0.156}, "HSE06 with spin–orbit coupling": {"electrons": 0.317, "holes": -0.202}}, "alignment_as_calculated": "of type II, with electrons in the first layer and holes in the second, whose edges lie 0.67 eV apart", "first_layer": {"material": "Si", "cell": "four atoms", "unstrained_a_by_Vegards_law_A": 5.432, "mean_strain_in_plane_percent": 1.51, "strain_along_growth_axis_percent": -1.16, "mean_tensile_stress_in_plane_GPa": 2.7, "mean_bond_lengths_A": {"Si–Si": 2.367}, "band_gap_eV": {"HSE06": 0.877, "HSE06 with spin–orbit coupling": 0.875}, "HSE06_valleys_above_conduction_edge_eV": {"Δ": [0.25, 0.25, -0.0], "X": [0.39, 0.39, 0.17], "L": [1.13, 1.13, 1.13, 1.13], "Γ": [2.24]}, "r2SCAN_splitting_of_top_two_valence_bands_eV": 0.18, "structure_before_relaxing": {"cell_A": [[3.899, 0.0, 0.0], [0.0, 3.899, 0.0], [0.0, 0.0, 5.356]], "symbols": ["Si", "Si", "Si", "Si"], "positions_A": [[0.0, 0.0, 0.67], [1.949, 0.0, 2.009], [1.949, 1.949, 3.348], [0.0, 1.949, 4.687]]}, "structure_after_relaxing": {"cell_A": [[3.899, 0.0, 0.0], [0.0, 3.899, 0.0], [0.0, 0.0, 5.369]], "symbols": ["Si", "Si", "Si", "Si"], "positions_A": [[-0.0, 0.0, 0.671], [1.949, -0.0, 2.013], [1.949, 1.949, 3.356], [0.0, 1.949, 4.698]]}}, "second_layer": {"material": "Si0.625Ge0.375", "cell": "one special quasirandom structure of 32 atoms", "unstrained_a_by_Vegards_law_A": 5.514, "mean_strain_in_plane_percent": 0.0, "strain_along_growth_axis_percent": -0.24, "mean_tensile_stress_in_plane_GPa": 0.3, "mean_bond_lengths_A": {"Ge–Ge": 2.435, "Si–Ge": 2.394, "Si–Si": 2.359}, "band_gap_eV": {"HSE06": 1.039, "HSE06 with spin–orbit coupling": 0.99}, "HSE06_valleys_above_conduction_edge_eV": {"Δ": [0.05, 0.05, 0.0], "X": [0.18, 0.14, 0.12], "L": [0.62, 0.63, 0.62, 0.62], "Γ": [1.85]}, "splitting_of_top_two_valence_bands_from_its_parents_under_this_strain_eV": 0.0, "small_cells_own_highest_level_above_the_valence_edge_eV": 0.003, "structure_before_relaxing": {"cell_A": [[7.798, 0.0, 0.0], [0.0, 7.798, 0.0], [0.0, 0.0, 11.028]], "symbols": ["Si", "Si", "Si", "Si", "Si", "Si", "Si", "Ge", "Si", "Si", "Si", "Si", "Si", "Si", "Ge", "Ge", "Ge", "Si", "Si", "Si", "Ge", "Si", "Ge", "Ge", "Ge", "Ge", "Ge", "Si", "Ge", "Ge", "Si", "Si"], "positions_A": [[0.0, 0.0, 0.689], [1.949, 0.0, 2.068], [1.949, 1.949, 3.446], [0.0, 1.949, 4.825], [0.0, 0.0, 6.203], [1.949, 0.0, 7.582], [1.949, 1.949, 8.96], [0.0, 1.949, 10.339], [0.0, 3.899, 0.689], [1.949, 3.899, 2.068], [1.949, 5.848, 3.446], [0.0, 5.848, 4.825], [0.0, 3.899, 6.203], [1.949, 3.899, 7.582], [1.949, 5.848, 8.96], [0.0, 5.848, 10.339], [3.899, 0.0, 0.689], [5.848, 0.0, 2.068], [5.848, 1.949, 3.446], [3.899, 1.949, 4.825], [3.899, 0.0, 6.203], [5.848, 0.0, 7.582], [5.848, 1.949, 8.96], [3.899, 1.949, 10.339], [3.899, 3.899, 0.689], [5.848, 3.899, 2.068], [5.848, 5.848, 3.446], [3.899, 5.848, 4.825], [3.899, 3.899, 6.203], [5.848, 3.899, 7.582], [5.848, 5.848, 8.96], [3.899, 5.848, 10.339]]}, "structure_after_relaxing": {"cell_A": [[7.798, 0.0, 0.0], [0.0, 7.798, 0.0], [0.0, 0.0, 11.001]], "symbols": ["Si", "Si", "Si", "Si", "Si", "Si", "Si", "Ge", "Si", "Si", "Si", "Si", "Si", "Si", "Ge", "Ge", "Ge", "Si", "Si", "Si", "Ge", "Si", "Ge", "Ge", "Ge", "Ge", "Ge", "Si", "Ge", "Ge", "Si", "Si"], "positions_A": [[0.008, 0.004, 0.74], [1.925, -0.007, 2.098], [1.939, 1.945, 3.437], [0.004, 1.941, 4.819], [0.008, -0.002, 6.185], [1.924, 0.023, 7.548], [1.933, 1.945, 8.891], [0.039, 1.943, 10.342], [0.029, 3.897, 0.713], [1.925, 3.906, 2.098], [1.934, 5.853, 3.443], [0.037, 5.855, 4.84], [0.028, 3.898, 6.158], [1.923, 3.875, 7.547], [1.96, 5.852, 8.912], [-0.018, 5.857, 10.348], [3.893, -0.022, 0.718], [5.874, 0.025, 2.079], [5.859, 1.924, 3.463], [3.895, 1.94, 4.766], [3.891, 0.003, 6.178], [5.873, -0.029, 7.543], [5.865, 1.924, 8.918], [3.862, 1.942, 10.284], [3.869, 3.923, 0.69], [5.875, 3.873, 2.078], [5.863, 5.875, 3.471], [3.863, 5.856, 4.788], [3.868, 3.894, 6.149], [5.874, 3.93, 7.542], [5.839, 5.874, 8.94], [3.915, 5.858, 10.292]]}}, "superlattice_before_relaxing": {"cell_A": [[7.798, 0.0, 0.0], [0.0, 7.798, 0.0], [0.0, 0.0, 32.608]], "symbols": ["Si", "Si", "Si", "Si", "Si", "Si", "Si", "Si", "Si", "Si", "Si", "Si", "Si", "Si", "Si", "Si", "Si", "Si", "Si", "Si", "Si", "Si", "Si", "Si", "Si", "Si", "Si", "Si", "Si", "Si", "Si", "Si", "Si", "Si", "Si", "Si", "Si", "Si", "Si", "Si", "Si", "Si", "Si", "Si", "Si", "Si", "Si", "Si", "Si", "Si", "Si", "Si", "Si", "Si", "Si", "Ge", "Si", "Si", "Si", "Si", "Si", "Si", "Ge", "Ge", "Ge", "Si", "Si", "Si", "Ge", "Si", "Ge", "Ge", "Ge", "Ge", "Ge", "Si", "Ge", "Ge", "Si", "Si", "Si", "Si", "Si", "Si", "Si", "Si", "Si", "Si", "Ge", "Si", "Si", "Si", "Ge", "Ge", "Ge", "Si"], "positions_A": [[0.0, 0.0, 0.671], [1.949, 0.0, 2.013], [1.949, 1.949, 3.356], [0.0, 1.949, 4.698], [0.0, 0.0, 6.04], [1.949, 0.0, 7.382], [1.949, 1.949, 8.724], [0.0, 1.949, 10.067], [0.0, 0.0, 11.409], [1.949, 0.0, 12.751], [1.949, 1.949, 14.093], [0.0, 1.949, 15.435], [0.0, 3.899, 0.671], [1.949, 3.899, 2.013], [1.949, 5.848, 3.356], [0.0, 5.848, 4.698], [0.0, 3.899, 6.04], [1.949, 3.899, 7.382], [1.949, 5.848, 8.724], [0.0, 5.848, 10.067], [0.0, 3.899, 11.409], [1.949, 3.899, 12.751], [1.949, 5.848, 14.093], [0.0, 5.848, 15.435], [3.899, 0.0, 0.671], [5.848, 0.0, 2.013], [5.848, 1.949, 3.356], [3.899, 1.949, 4.698], [3.899, 0.0, 6.04], [5.848, 0.0, 7.382], [5.848, 1.949, 8.724], [3.899, 1.949, 10.067], [3.899, 0.0, 11.409], [5.848, 0.0, 12.751], [5.848, 1.949, 14.093], [3.899, 1.949, 15.435], [3.899, 3.899, 0.671], [5.848, 3.899, 2.013], [5.848, 5.848, 3.356], [3.899, 5.848, 4.698], [3.899, 3.899, 6.04], [5.848, 3.899, 7.382], [5.848, 5.848, 8.724], [3.899, 5.848, 10.067], [3.899, 3.899, 11.409], [5.848, 3.899, 12.751], [5.848, 5.848, 14.093], [3.899, 5.848, 15.435], [0.008, 0.004, 16.846], [1.925, 7.791, 18.204], [1.939, 1.945, 19.544], [0.004, 1.941, 20.926], [0.008, 7.796, 22.292], [1.924, 0.023, 23.654], [1.933, 1.945, 24.998], [0.039, 1.943, 26.449], [0.029, 3.897, 16.82], [1.925, 3.906, 18.204], [1.934, 5.853, 19.55], [0.037, 5.855, 20.947], [0.028, 3.898, 22.265], [1.923, 3.875, 23.653], [1.96, 5.852, 25.019], [7.78, 5.857, 26.455], [3.893, 7.776, 16.825], [5.874, 0.025, 18.185], [5.859, 1.924, 19.57], [3.895, 1.94, 20.873], [3.891, 0.003, 22.284], [5.873, 7.769, 23.65], [5.865, 1.924, 25.024], [3.862, 1.942, 26.391], [3.869, 3.923, 16.796], [5.875, 3.873, 18.184], [5.863, 5.875, 19.577], [3.863, 5.856, 20.894], [3.868, 3.894, 22.256], [5.874, 3.93, 23.648], [5.839, 5.874, 25.047], [3.915, 5.858, 26.398], [0.008, 0.004, 27.847], [1.925, 7.791, 29.206], [1.939, 1.945, 30.545], [0.004, 1.941, 31.927], [0.029, 3.897, 27.821], [1.925, 3.906, 29.205], [1.934, 5.853, 30.551], [0.037, 5.855, 31.948], [3.893, 7.776, 27.826], [5.874, 0.025, 29.186], [5.859, 1.924, 30.571], [3.895, 1.94, 31.874], [3.869, 3.923, 27.797], [5.875, 3.873, 29.186], [5.863, 5.875, 30.578], [3.863, 5.856, 31.895]]}, "superlattice_after_relaxing": {"cell_A": [[7.798, 0.0, 0.0], [0.0, 7.798, 0.0], [0.0, 0.0, 32.608]], "symbols": ["Si", "Si", "Si", "Si", "Si", "Si", "Si", "Si", "Si", "Si", "Si", "Si", "Si", "Si", "Si", "Si", "Si", "Si", "Si", "Si", "Si", "Si", "Si", "Si", "Si", "Si", "Si", "Si", "Si", "Si", "Si", "Si", "Si", "Si", "Si", "Si", "Si", "Si", "Si", "Si", "Si", "Si", "Si", "Si", "Si", "Si", "Si", "Si", "Si", "Si", "Si", "Si", "Si", "Si", "Si", "Ge", "Si", "Si", "Si", "Si", "Si", "Si", "Ge", "Ge", "Ge", "Si", "Si", "Si", "Ge", "Si", "Ge", "Ge", "Ge", "Ge", "Ge", "Si", "Ge", "Ge", "Si", "Si", "Si", "Si", "Si", "Si", "Si", "Si", "Si", "Si", "Ge", "Si", "Si", "Si", "Ge", "Ge", "Ge", "Si"], "positions_A": [[0.01, 0.006, 0.671], [1.953, 0.006, 2.017], [1.951, 1.951, 3.359], [-0.002, 1.95, 4.694], [-0.001, -0.001, 6.036], [1.95, -0.0, 7.38], [1.95, 1.95, 8.725], [-0.001, 1.95, 10.067], [-0.002, -0.001, 11.407], [1.946, -0.001, 12.747], [1.942, 1.944, 14.089], [0.01, 1.947, 15.452], [0.005, 3.892, 0.663], [1.953, 3.892, 2.007], [1.951, 5.846, 3.348], [-0.001, 5.848, 4.69], [-0.001, 3.9, 6.037], [1.95, 3.899, 7.38], [1.951, 5.848, 8.724], [-0.001, 5.848, 10.065], [-0.0, 3.9, 11.41], [1.947, 3.901, 12.756], [1.941, 5.854, 14.098], [0.004, 5.852, 15.462], [3.889, 0.004, 0.662], [5.845, 0.001, 1.997], [5.847, 1.95, 3.345], [3.902, 1.95, 4.696], [3.9, -0.001, 6.037], [5.849, -0.0, 7.381], [5.848, 1.95, 8.724], [3.9, 1.95, 10.07], [3.902, -0.001, 11.414], [5.852, 0.0, 12.76], [5.856, 1.95, 14.107], [3.89, 1.945, 15.417], [3.894, 3.894, 0.654], [5.845, 3.898, 1.996], [5.848, 5.848, 3.343], [3.9, 5.848, 4.692], [3.901, 3.9, 6.037], [5.849, 3.899, 7.381], [5.848, 5.848, 8.724], [3.9, 5.848, 10.069], [3.9, 3.9, 11.416], [5.852, 3.899, 12.76], [5.858, 5.849, 14.107], [3.896, 5.854, 15.425], [0.003, 0.006, 16.81], [1.917, 7.801, 18.187], [1.933, 1.943, 19.542], [0.003, 1.94, 20.925], [0.008, 7.795, 22.288], [1.924, 0.023, 23.651], [1.932, 1.945, 24.998], [0.04, 1.942, 26.457], [0.029, 3.894, 16.791], [1.916, 3.896, 18.196], [1.932, 5.855, 19.532], [0.038, 5.855, 20.94], [0.029, 3.9, 22.261], [1.923, 3.875, 23.65], [1.959, 5.853, 25.02], [7.78, 5.858, 26.463], [3.896, 7.802, 16.82], [5.881, 0.023, 18.177], [5.864, 1.923, 19.562], [3.896, 1.939, 20.864], [3.89, 0.002, 22.278], [5.873, 7.769, 23.647], [5.866, 1.924, 25.026], [3.86, 1.942, 26.394], [3.868, 3.896, 16.798], [5.882, 3.873, 18.177], [5.865, 5.874, 19.571], [3.861, 5.856, 20.883], [3.867, 3.894, 22.249], [5.874, 3.931, 23.646], [5.84, 5.875, 25.049], [3.915, 5.859, 26.401], [0.01, 0.004, 27.863], [1.929, 7.789, 29.227], [1.948, 1.95, 30.558], [0.006, 1.945, 31.919], [0.029, 3.898, 27.833], [1.929, 3.909, 29.217], [1.943, 5.848, 30.577], [0.027, 5.852, 31.953], [3.891, 7.775, 27.833], [5.87, 0.026, 29.198], [5.849, 1.924, 30.585], [3.893, 1.944, 31.912], [3.869, 3.924, 27.802], [5.87, 3.872, 29.196], [5.855, 5.875, 30.588], [3.872, 5.852, 31.936]]}, "run_times": ["r²SCAN+rVV10 relaxation of a strained layer in VASP, 2 runs (4 to 32 atoms): 79 to 1,225 s each on 16 vCPUs (AMD EPYC).", "r²SCAN and HSE06 levels of a strained layer in VASP, 2 runs (4 to 32 atoms): 28 to 1,442 s each on 16 vCPUs (AMD EPYC).", "r²SCAN levels of a strained layer, without and with spin–orbit coupling, in VASP, 2 runs (4 to 32 atoms): 20 to 425 s each on 16 vCPUs (Intel Xeon).", "r²SCAN relaxation of the superlattice in VASP (96 atoms): 586 s on 60 vCPUs (Intel Xeon)."]}